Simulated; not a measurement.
{"formula": "Cs2Li2ThTe4", "space_group": "C2/m", "property": "refractive index and optical absorption", "method": {"name": "r²SCAN+rVV10 by independent particles, moved to HSE06's gap, without excitons, local fields, phonons or spin–orbit coupling", "program": "dft", "known_error": "In our tests on 54 crystals with direct gaps over 1.2 eV, it missed the refractive index measured below the gap by 3% on average, while Abbe numbers were about a quarter too high, and absorption near the edge was often only half the measured."}, "notes": ["If p, d or f levels of Te form a band edge, spin–orbit coupling mixes them, which can brighten a weak or forbidden transition, though not one that parity forbids, and can shrink the spread between polarisations.", "The onsets share the error of HSE06's gap. In our tests on 150 semiconductors to which it gave 1 to 4 eV, HSE06 missed the measured gap by 0.3 eV on average, and was up to about 1 eV too narrow in ionic ones.", "The remaining notes are on the crystal's structure and ground state.", "The gap in r²SCAN+rVV10 is typically 20 to 30% too narrow, by our tests.", "With spin–orbit coupling a gap in r²SCAN+rVV10 is usually too narrow, so it needn't be nearer the real one than the gap without."], "caution": "Some of these results are doubtful; see the notes after them.", "values": {"refractive_index_at_long_wavelengths": 2.38, "electronic_permittivity": 5.69, "refractive_index_at_589_nm": 2.66, "refractive_index_at_589_nm_by_polarisation": {"at 6° from c": 2.56, "nearly perpendicular to the bc plane": 2.66, "along b": 2.75}, "birefringence_at_long_wavelengths": 0.107, "birefringence_at_589_nm": 0.192, "abbe_number": null, "onset_of_direct_absorption_at_1_per_μm_eV": 2.36, "onset_above_band_gap_eV": 0.3, "onset_of_direct_absorption_at_10_per_μm_eV": 3.1, "direct_absorption_at_589_nm_per_μm": 0.11, "efficiency_of_an_ideal_solar_cell_0.5_μm_thick_by_direct_absorption_percent": 14.8}, "structure": {"cell": {"a": 16.936, "b": 4.648, "c": 8.765, "beta": 109.05}, "sites": [["Cs", "4i", 0.1382, 0, 0.5637], ["Li", "4i", 0.3189, 0, 0.0142], ["Th", "2a", 0, 0, 0], ["Te", "4i", 0.1937, 0, 0.1644], ["Te", "4i", 0.483, 0, 0.2322]], "relaxed_in": "r²SCAN+rVV10", "starting_structure": "a calculated one from the Alexandria database"}, "ground_state": {"method": "r²SCAN+rVV10", "program": "dft", "energy_above_hull_meV_per_atom": 0, "magnetic_order": "none"}, "notes_on_the_results": {"notes": ["Every transition is moved up by 0.25 eV, which makes the least direct gap 2.08 eV, as in HSE06. That is also its band gap, to within 0.02 eV.", "The transition across r²SCAN+rVV10's least direct gap, at Γ, is weak: its Kane energy 2|p|²/m is 0.12 eV, as a mean over polarisations. The first transition at that point whose mean Kane energy is 1 eV or more lies 0.68 eV higher.", "Some polarisation reaches 1 per μm at 2.27 eV, and at 3.04 eV all of them do, a spread of 0.78 eV. The first polarisation lies along b and the last nearly perpendicular to the bc plane, 90° apart.", "Up to 9 eV, the mean ε₂, smoothed by 0.1 eV, has peaks of 8.7 at 3.8 eV and 8.4 at 5.9 eV.", "Light of 589 nm lies above the direct gap, so the index there is the real part of a complex one, which we haven't tested and which can change fast with the wavelength. The mean index rises by 0.2760 from 656 to 486 nm, for an Abbe number of 6.0, which doesn't count, since the crystal absorbs at or near those wavelengths.", "Sunlight (AM1.5G) offers 13.2 mA/cm² above the band gap of 2.07 eV, of which a film 500 nm thick on a mirror, with no reflection at its front, absorbs 9.2. With only the radiative loss of a perfect absorber with that gap, a film's efficiency would be 14.8%.", "Spin–orbit coupling, which is left out, narrows the least direct gap by 0.24 eV, and may move the onsets by as much. The absorption at 589 nm could then be much stronger."]}, "run_times": {"this_property": ["HSE06 single point with band energies (9 atoms, 36 k-points, bands at 4 k-points): 23 s on 16 vCPUs (Intel Xeon).", "r²SCAN+rVV10 single point with independent-particle optics (9 atoms, 60 k-points, 30-point k-mesh for the optics, 118 bands, k·p interpolation between the k-points): 84 s on 4 vCPUs (Intel Xeon).", "r²SCAN+rVV10 single point with independent-particle optics (9 atoms, 60 k-points, 1 k-point for the optics, 31 empty bands): 39 s on 4 vCPUs (Intel Xeon).", "Together these used 14 vCPU-minutes."]}}